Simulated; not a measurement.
{"formula": "SrS2", "space_group": "I4/mcm", "property": "point defect", "of": {"defect": "S vacancy"}, "method": {"name": "HSE06 supercell at one k-point, with the atoms held where r²SCAN left them after a search in PBEsol, and corrected for its size", "program": "VASP 6.6.1, with our DFT code for the band gap and the permittivities, and pydefect 0.10.1 for the correction", "known_error": "Seven anion vacancies' levels were 0.5 eV from measured ones on average."}, "notes": ["Charges from +2 to −2 were calculated, in a supercell of 48 atoms whose images lie 11.6 Å apart. There, at one mean-value k-point, away from Γ, VASP relaxed eight defect structures with PBEsol, and then, with r²SCAN, the best at each charge that the defect held. A relaxation stops, often at its first step in the second functional, once it is predicted to gain under 4 meV more in the first or 8 meV in the second, and that gain is counted. One that runs out of steps may have up to 50 meV left. The size correction (after Kumagai and Oba) uses a static permittivity of 9.2 to 9.5 by axis.", "The remaining notes are on the crystal's structure and ground state.", "The measured crystal that matches it was made under high pressure, and may be only metastable at normal pressure.", "The gap in r²SCAN is typically 20 to 30% too narrow, by our tests."], "caution": "Some of these results are doubtful; see the notes after them.", "values": {"host_band_gap_eV": 2.35, "stable_charges": null, "transition_levels": [{"charges": "0/-2", "above_valence_band_eV": null, "below_conduction_band_eV": null}]}, "structure": {"cell": {"a": 6.128, "c": 7.683}, "sites": [["Sr", "4a", 0, 0, 0.25], ["S", "8h", 0.1218, 0.6218, 0]], "relaxed_in": "r²SCAN", "starting_structure": "a measured one from the Crystallography Open Database"}, "ground_state": {"method": "r²SCAN", "program": "our DFT code", "energy_above_hull_meV_per_atom": 22, "magnetic_order": "none"}, "notes_on_the_results": {"notes": ["VASP then ran HSE06 on three of the defect's structures and on the perfect cell, with the atoms held. Those are the states that were stable in r²SCAN or might become so, and the hybrid hasn't tested any other charge. The valence-band top is the perfect cell's highest level, moved by r²SCAN's step from its k-point to the true top, and the gap of 2.4 eV is HSE06's by our DFT code.", "The study in r²SCAN has these doubts. At a charge of −2, but for the move of the conduction-band bottom to HSE06's, electrons are bound hardly more deeply than in the perfect crystal, if at all, and may lie on the host. So that charge isn't counted. A separate search, for the crystal's doping limits, found this defect lower, with a formation energy at the valence-band top of 6.17 eV at a charge of −3, 8.05 eV at −4 and 10.39 eV at −5. So which charges are stable isn't settled, nor is any level or energy that this undercuts. Whether a charge more negative than 0 is stable isn't known, since that turns on an energy that this method can't give. The hybrid ran only on its structures, so a level beside a charge of −2, −3, −4 and −5 isn't settled here either.", "As the Fermi level rises through the gap, the defect's charge seems to go from 0 to −2. (0/−2) isn't settled, and came out 1.48 eV above the valence-band top and 0.87 eV below the conduction-band bottom. It takes more than one electron at once (negative U), and there the charge −1 lies 0.23 eV higher. No positive state was found to be stable in the gap.", "Counting from the valence-band top, the study from r²SCAN's energies, in the same gap, has (0/−2) at 1.43 eV. Not all of that study's levels are settled.", "At a charge of 0, its nearest S (at first 2.11 Å away) moves about 0.5 Å inwards. At a charge of −2, its nearest S (at first 2.11 Å away) moves about 0.85 Å inwards.", "The remaining notes are on the crystal's structure and ground state.", "Only estimates put some other structures of this formula higher, so one may still be lower. They rest partly on a stored DFT result in ABINIT's r²SCAN, shifted by a fit to the scale of our DFT code's r²SCAN, and partly on a structure that a learned potential relaxed, and DFT didn't."]}, "run_times": {"this_property": ["Our DFT code, r²SCAN single point (6 atoms, 75 k-points): 6 s on 4 vCPUs (Intel Xeon Platinum 8259CL).", "Our DFT code, HSE06 single point with band energies (6 atoms, 75 k-points, bands at 4 k-points): 20 s on 16 vCPUs (Intel Xeon).", "Our DFT code, r²SCAN single point with band energies (6 atoms, 5×5×5 k-mesh, bands at 4 k-points): 7 s on 4 vCPUs (Intel Xeon).", "Our DFT code, r²SCAN DFPT Γ-point phonons, permittivity and Born charges with their ground state (6 atoms, 5×5×5 k-mesh, further k-points of its own for the field's response): 10 s on 16 vCPUs (AMD EPYC).", "pydefect, finite-size charge corrections, 11 runs: 1 to 3 s each on 4 vCPUs (AMD EPYC), summing to 28 s.", "Its runs, timed or not, include those on the perfect crystal, and the semilocal search for the defect's structures."]}}